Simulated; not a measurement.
{"formula": "Ag2AlSbTe4", "space_group": "I-4", "property": "electronic permittivity and Born charges", "method": {"name": "HSE06 perturbation theory, with the ions held, on the structure from r²SCAN+rVV10", "program": "dft", "known_error": "In our tests of HSE06 on 19 crystals without moments, the electronic permittivity was typically 2% from the measured one, and at worst 35% too low."}, "notes": ["The indices and the reflectance, at normal incidence, hold well below the gap and above the vibrations, and the polarisability is by Clausius and Mossotti's relation. A single permittivity is a mean over directions, and the single index and the reflectance follow from the mean electronic permittivity. The principal indices are listed lowest first, and the birefringence is their spread.", "Tensors have x along a and y in the plane of a and b, and a Born tensor is that of the atom at its site's listed position, with a row for each direction of the field. An element's sites are numbered in the structure's order.", "The structure's stability wasn't tested in HSE06.", "The values leave out spin–orbit coupling.", "The remaining notes are on the crystal's structure and ground state.", "r²SCAN+rVV10 puts Cu's and Ag's filled d levels too high, so such a compound's gap is typically 0.6 to 1.1 eV too narrow, and can close.", "With spin–orbit coupling a gap in r²SCAN+rVV10 is usually too narrow, so it needn't be nearer the real one than the gap without."], "caution": "Some of these results are doubtful; see the notes after them.", "structure": {"cell": {"a": 6.465, "c": 12.782}, "sites": [["Ag", "2a", 0, 0, 0], ["Ag", "2c", 0, 0.5, 0.25], ["Al", "2b", 0, 0, 0.5], ["Sb", "2d", 0, 0.5, 0.75], ["Te", "8g", 0.2242, 0.2533, 0.3861]], "relaxed_in": "r²SCAN+rVV10", "starting_structure": "a calculated one from the Alexandria database"}, "values": {"electronic_permittivity": 9.95, "refractive_index": 3.15, "principal_refractive_indices": [3.143, 3.143, 3.176], "birefringence": 0.033, "reflectance_below_the_gap": 0.269, "electronic_polarisability_Å3_per_formula_unit": 47.8, "electronic_permittivity_tensor": [[9.88, 0, 0], [0, 9.88, 0], [0, 0, 10.1]], "born_charges_e": [{"site": "Ag1", "mean": 1.16, "tensor": [[1.2, -0.14, 0], [0.14, 1.2, 0], [0, 0, 1.1]]}, {"site": "Ag2", "mean": 1.12, "tensor": [[1.23, -0.03, 0], [0.03, 1.23, 0], [0, 0, 0.9]]}, {"site": "Al", "mean": 2.51, "tensor": [[2.08, 1.24, 0], [-1.24, 2.08, 0], [0, 0, 3.38]]}, {"site": "Sb", "mean": 2.74, "tensor": [[2.54, -0.06, 0], [0.06, 2.54, 0], [0, 0, 3.14]]}, {"site": "Te", "mean": -1.88, "tensor": [[-2.14, 0.24, 1.54], [0.74, -1.38, -0.57], [1.23, -0.22, -2.13]]}]}, "ground_state": {"method": "r²SCAN+rVV10", "program": "dft", "energy_above_hull_meV_per_atom": 121, "magnetic_order": "none"}, "notes_on_the_results": {"notes": ["Those differ slightly, which adds to the error of any difference between the runs, and can by itself fail a check.", "The field's first k-mesh was too coarse, so HSE06's response is from a finer one.", "Where the gap without exact exchange is narrow or closed, as it is here, HSE06's electronic permittivity can be far off.", "The remaining notes are on the crystal's structure and ground state.", "In a separate calculation of its elastic constants at 0 K, a strain lowered the structure's energy, so it came out mechanically unstable. These values are for it undistorted."]}, "run_times": {"this_property": ["HSE06 single point (8 atoms, 32 k-points): 17 s on 16 vCPUs (Intel Xeon).", "HSE06 DFPT permittivity and Born charges with their ground state (8 atoms, 32 k-points): 14 min on 32 vCPUs (Intel Xeon).", "r²SCAN DFPT permittivity and Born charges with their ground state (8 atoms, 32 k-points): 3.8 min on 4 vCPUs (Intel Xeon).", "r²SCAN DFPT permittivity and Born charges with their ground state (8 atoms, 5×5×5 k-mesh, further k-points of its own for the field's response): 34 s on 16 vCPUs (AMD EPYC).", "HSE06 DFPT permittivity and Born charges with their ground state (8 atoms, 128 k-points, further k-points of its own for the field's response): 4.4 min on 32 vCPUs (Intel Xeon).", "Together these used 10 vCPU-hours."]}}